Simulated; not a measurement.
{"formula": "Ti2TaIr", "space_group": "P4_2/mmc", "property": "orbital make-up of the electronic states", "method": {"name": "r²SCAN, with Löwdin's projections of the states", "program": "our DFT code", "known_error": "In our tests on 61 crystals, our DFT code and VASP agreed within 0.05 eV on a centre and 1 point on a share nine times in ten, but another choice of orbitals often changes a share by 10 to 60% of itself, and typically moves a centre by 0.1 eV, or by 0.3 for an early metal's d and 0.7 for a metal's p."}, "notes": ["Our DFT code projects the states on free atoms' orbitals, made orthogonal by Löwdin's method, and our own script averages over energy, so counts and shares are approximate.", "A shell's centre is the mean energy of the middle 80% of its filled states, over all its element's atoms, and its marks are the means around their 10% and 90% points. Its count includes its share of the bonds, so a formally empty shell has one too.", "Energies are from the Fermi level, and states are counted down to −12 eV, or −17 for Ti 3d and Ta 5d. A shell may have gaps between its marks, so its centre is a mean and needn't be a level. Weight in a distant band can pull a mark far out, and the centre too.", "Densities of states are of both spins, and are converged to about 5%, except beside narrow peaks and in dips. Those at the Fermi level are averaged over about 0.1 eV, so beside a steep edge they take in its tail.", "The rest of the states lies in shells that aren't named, such as most elements' outer s, or in no orbital, as between the atoms. Most metals' empty p shells aren't projected on, so their neighbours' counts and shares take in part of that weight.", "These states are calculated without spin–orbit coupling, which would split Ir 5d and Ta 5d."], "caution": "The crystal's structure or ground state is in some doubt; see the notes after the results.", "values": {"filled_shells": {"Ti 3d": {"electrons_per_atom": 2.9, "centre_eV": -1.51, "lower_mark_eV": -4.0, "upper_mark_eV": -0.3}, "Ta 5d": {"electrons_per_atom": 4.1, "centre_eV": -2.22, "lower_mark_eV": -4.5, "upper_mark_eV": -0.5}, "Ir 5d": {"electrons_per_atom": 7.9, "centre_eV": -3.28, "lower_mark_eV": -4.3, "upper_mark_eV": -1.7}}, "states_at_the_fermi_level_per_eV_per_atom": 0.68, "mean_states_per_eV_per_atom_in_ranges_from_the_fermi_level": {"−1.5 to 0 eV": 1.21, "−0.3 to 0 eV": 0.83, "0 to 0.3 eV": 0.67, "0 to 1.5 eV": 0.84}, "shares_at_the_fermi_level_percent": {"Ti 3d": 55, "Ta 5d": 20, "Ir 5d": 11, "the rest": 15}, "states_at_the_fermi_level_per_eV_per_atom_of_its_element": {"Ti 3d": 0.75, "Ta 5d": 0.54, "Ir 5d": 0.29}}, "structure": {"cell": {"a": 5.032, "c": 5.088}, "sites": [["Ti", "4j", 0.2505, 0, 0], ["Ta", "2f", 0.5, 0.5, 0.25], ["Ir", "2c", 0, 0.5, 0]], "relaxed_in": "r²SCAN", "starting_structure": "a calculated one from the Open Quantum Materials Database"}, "ground_state": {"method": "r²SCAN", "program": "our DFT code", "energy_above_hull_meV_per_atom": 0, "magnetic_order": "antiferromagnetic", "kind_of_order_is_decided_in_this_method": false}, "notes_on_the_results": {"notes": ["Within 1.5 eV of the Fermi level the density of states, per eV and atom and averaged over about 0.1 eV, is highest (1.62) at −0.95 eV. It stays above half of that from −1.38 to −0.18 eV. Within 1.5 eV of the Fermi level it is lowest (0.51) at +0.60 eV.", "The remaining notes are on the crystal's structure and ground state.", "The magnetic order is undecided, since the lowest states are too close to rank with confidence. DFT often gives a metal weak moments that the real one lacks, so this one's may not be real."]}, "run_times": {"this_property": ["Our DFT code, r²SCAN single point with density of states (8 atoms, 7×7×7 k-mesh, 13×13×13 k-mesh for the density of states, spin-polarised): 49 s on 16 vCPUs (AMD EPYC)."]}}